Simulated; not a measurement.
{"material": "Pm-3m YPd₃(111) on Fm-3m Al(111)", "family": "joints between two conductors", "design": {"substrate": "Al", "film": "YPd3", "fit": 1}, "method": "One abrupt interface between two stoichiometric slabs in vacuum, at 0 K, with the film strained to the substrate. Indices are on the axes of each space group's standard setting. Each crystal was relaxed beforehand in r²SCAN+rVV10 in VASP. The learned potential PET-MAD ranked its faces and endings, and with D3 chose the arrangement, and but for magnetic metals and some other magnets set the film's thinning and inner displacements and each slab's far face, which DFT holds as they are. r²SCAN+rVV10 in our DFT code (PAW, 480 eV, dipole correction) relaxed up to 6 Å on each side of the interface, and the same atoms of each slab alone, for up to three pairs of endings. The values are those of the pair with the highest work of separation less the cost of its two cuts, which is the potential's less what the bare slabs gain in DFT.", "check_against_measurements": {"summary": "The works were compared with published values for 30 pairs. The 6 pairs of solid elements, whose values rest on estimated surface energies, were 0.27 J/m² off (root mean square), but the 24 of a metal on a carbide, nitride or boride, mostly measured as liquid drops and then raised by 28% (the median by which the solid metals' calculated surface energies exceed their liquids' measured surface tensions), were 1.3 J/m² too high on average, and their differences hardly beat predicting none (1.15 against 1.26 J/m²). The work functions of 41 faces, nearly all of elements, were 0.31 eV off, and 0.11 eV too low on average. Works between other compounds, and the distance, are unchecked. About a fifth of the library was added after this comparison: most of its magnets, ordered alloys and semimetals, every crystal of over 24 atoms, and those with Pr, Nd or a noble gas.", "properties": {"work of separation": {"bar": "missed, with an error in a change of 1.18 J/m², against a bar of 0.45 and 1.44 for predicting no change", "least_change_taken_as_resolved": "1.45 J/m²"}, "contact potential": {"bar": "missed, with an error in a change of 0.41 eV, against a bar of 0.30 and 0.82 for predicting no change", "least_change_taken_as_resolved": "0.45 eV"}}}, "warnings": ["Nothing tests how far the two crystals would react in time, or whether this interface could be grown. Other faces, endings or oxygen contents can give very different values."], "substrate": {"formula": "Al", "space_group": "Fm-3m", "lattice_lengths_A": [3.978, 3.978, 3.978], "face": "(111)", "cells_in_the_ending": 1, "outer_planes_before_relaxing": "Al, Al at 2.3 Å", "bare_work_function_eV": 4.13}, "film": {"formula": "YPd3", "space_group": "Pm-3m", "lattice_lengths_A": [4.083, 4.083, 4.083], "face": "(111)", "cells_in_the_ending": 1, "outer_planes_before_relaxing": "YPd₃, YPd₃ at 2.4 Å", "on_the_relaxed_bare_face": "each element's outermost atom lies at a depth of 0.0 Å for Y and 0.1 Å for Pd", "note": "The lattice lengths are the unstrained crystal's, and the bare levels the strained film's.", "bare_work_function_eV": 4.14}, "fit": "3 cells of YPd₃(111) on 13 of Al(111), with [11-2] along [3-41], in 89.1 Å² and 138 atoms; the film is strained by +1.4% and +1.4% in the plane and −1.0% along its normal", "values": {"work_of_separation_J_per_m2": 3.07, "shortest_distance_across_A": 2.39, "contact_potential_eV": 0.01}, "standard_errors": {}, "definitions": {"work_of_separation_J_per_m2": "The energy to part the interface into two relaxed slabs, with the film still strained.", "shortest_distance_across_A": "The shortest distance between an atom of the substrate and one of the film.", "contact_potential_eV": "The film's work function less the substrate's, on the bare faces that join."}, "search": ["the learned potential PET-MAD, with D3's dispersion, relaxed 32 placings, and has a work of separation of 3.17 J/m² for this one", "YPd₃ ends, before relaxing and in one cell of its face, in YPd₃, YPd₃ at 2.4 Å"], "other_endings": [], "bonding": "shortest distance across 2.39 Å (Pd–Al, the film's atom first); contacts within 1.17 times their covalent radii and 0.7 Å of both atoms' shortest: Pd–Al 26.9 per nm² at 2.39–2.97 Å, Y–Al 7.9 per nm² at 2.87–3.15 Å", "structure": {"cell_A": [[-2.813, 9.743, 0.0], [-7.032, -7.308, 0.0], [0.0, 0.0, 38.4]], "symbols": "Al Al Al Al Al Al Al Al Al Al Al Al Al Al Al Al Al Al Al Al Al Al Al Al Al Al Al Al Al Al Al Al Al Al Al Al Al Al Al Al Al Al Al Al Al Al Al Al Al Al Al Al Al Al Al Al Al Al Al Al Al Al Al Al Al Al Al Al Al Al Al Al Al Al Al Al Al Al Y Pd Pd Pd Y Pd Pd Pd Y Pd Pd Pd Y Pd Pd Pd Y Pd Pd Pd Y Pd Pd Pd Y Pd Pd Pd Y Pd Pd Pd Y Pd Pd Pd Y Pd Pd Pd Y Pd Pd Pd Y Pd Pd Pd Y Pd Pd Pd Y Pd Pd Pd Y Pd Pd Pd", "substrate_atoms": 78, "positions_from_the_learned_potential_A": [[-4.22, -4.07, 7.63], [-5.62, -3.25, 9.95], [-5.63, -4.87, 12.24], [-4.22, -4.06, 14.54], [-5.61, -3.24, 16.87], [-5.62, -4.87, 19.14], [-5.63, -1.63, 7.63], [-7.03, -0.82, 9.95], [-7.03, -2.44, 12.24], [-5.63, -1.62, 14.54], [-7.05, -0.76, 16.84], [-7.05, -2.4, 19.04], [-7.03, 0.8, 7.63], [-8.44, 1.62, 9.95], [-8.44, -0.0, 12.24], [-7.03, 0.81, 14.54], [-8.46, 1.64, 16.87], [-8.51, 0.07, 19.14], [-2.81, -1.63, 7.63], [-4.22, -0.82, 9.95], [-4.22, -2.44, 12.24], [-2.81, -1.62, 14.54], [-4.32, -0.85, 16.76], [-4.41, -2.27, 19.47], [-4.22, 0.8, 7.63], [-5.62, 1.62, 9.95], [-5.63, -0.0, 12.24], [-4.22, 0.81, 14.54], [-5.61, 1.64, 16.87], [-5.69, 0.2, 19.23], [-5.63, 3.24, 7.63], [-7.03, 4.06, 9.95], [-7.03, 2.44, 12.24], [-5.63, 3.25, 14.54], [-7.02, 4.07, 16.79], [-7.02, 2.54, 19.07], [-1.41, 0.8, 7.63], [-2.81, 1.62, 9.95], [-2.81, -0.0, 12.24], [-1.41, 0.81, 14.54], [-2.8, 1.67, 16.74], [-2.89, -0.05, 18.7], [-2.81, 3.24, 7.63], [-4.22, 4.06, 9.95], [-4.22, 2.44, 12.24], [-2.81, 3.25, 14.54], [-4.18, 4.05, 16.85], [-4.03, 2.47, 19.21], [-4.22, 5.67, 7.63], [-5.62, 6.49, 9.95], [-5.63, 4.87, 12.24], [-4.22, 5.68, 14.54], [-5.64, 6.52, 16.9], [-5.53, 4.87, 19.04], [-8.44, 3.24, 7.63], [-7.03, -5.69, 9.95], [-2.81, 9.74, 12.24], [-8.44, 3.25, 14.54], [-7.01, -5.7, 16.84], [-2.9, 9.61, 19.23], [-7.03, -4.07, 7.63], [-1.4, 4.06, 9.95], [-1.41, 2.44, 12.24], [-7.03, -4.06, 14.54], [-1.38, 4.05, 16.83], [-1.3, 2.27, 19.11], [-8.44, -1.63, 7.63], [-2.81, 6.49, 9.95], [-2.81, 4.87, 12.24], [-8.44, -1.62, 14.54], [-2.84, 6.48, 16.88], [-2.69, 4.83, 19.17], [-2.81, 8.11, 7.63], [-1.4, -0.82, 9.95], [-4.22, 7.31, 12.24], [-2.81, 8.12, 14.54], [-1.37, -0.85, 16.76], [-4.41, 7.26, 19.3], [-9.12, 1.85, 30.77], [-5.61, 5.5, 30.7], [-2.81, 6.31, 30.7], [-2.09, -1.41, 30.7], [-2.57, 0.22, 28.43], [-3.26, 7.95, 28.43], [-3.28, -2.62, 28.43], [-6.78, -6.29, 28.43], [-4.44, 6.71, 26.11], [-7.95, 3.06, 26.11], [-0.92, -0.19, 26.11], [-8.66, 0.22, 26.11], [-9.12, 1.87, 23.75], [-5.59, 5.5, 23.81], [-2.84, 6.33, 23.78], [-2.06, -1.39, 23.79], [-2.55, 0.25, 21.55], [-3.13, 7.98, 21.28], [-3.1, -2.63, 21.48], [-6.84, -6.05, 21.24], [-3.5, 3.47, 30.77], [-7.01, -0.18, 30.7], [-4.21, 0.63, 30.7], [-6.31, 2.65, 30.7], [-6.79, 4.28, 28.43], [-4.66, 2.26, 28.43], [-7.5, 1.44, 28.43], [-3.97, 5.08, 28.43], [-5.84, 1.03, 26.11], [-2.33, 4.68, 26.11], [-5.14, 3.87, 26.11], [-3.03, 1.84, 26.11], [-3.52, 3.47, 23.77], [-7.0, -0.16, 23.8], [-4.19, 0.61, 23.81], [-6.33, 2.63, 23.81], [-6.79, 4.25, 21.67], [-4.8, 2.13, 21.47], [-7.39, 1.31, 21.19], [-4.05, 5.19, 21.21], [-4.9, -2.21, 30.77], [-1.39, 1.44, 30.7], [-5.62, -5.05, 30.7], [-7.72, -3.03, 30.7], [-8.19, -1.4, 28.43], [-6.07, -3.42, 28.43], [-1.87, 3.06, 28.43], [-5.37, -0.61, 28.43], [-7.25, -4.65, 26.11], [-3.73, -1.0, 26.11], [-6.55, -1.81, 26.11], [-4.44, -3.84, 26.11], [-4.89, -2.24, 23.82], [-1.39, 1.47, 23.74], [-5.65, -5.04, 23.77], [-7.72, -3.07, 23.79], [-8.17, -1.43, 21.71], [-6.09, -3.41, 21.2], [-2.01, 3.17, 21.26], [-5.32, -0.67, 21.47]], "relaxed_positions_A": [[-4.22, -4.07, 7.63], [-5.62, -3.25, 9.95], [-5.63, -4.87, 12.24], [-4.22, -4.06, 14.54], [-5.62, -3.23, 16.86], [-5.64, -4.88, 19.14], [-5.63, -1.63, 7.63], [-7.03, -0.82, 9.95], [-7.03, -2.44, 12.24], [-5.63, -1.62, 14.54], [-7.05, -0.76, 16.83], [-7.05, -2.39, 19.06], [-7.03, 0.8, 7.63], [-8.44, 1.62, 9.95], [-8.44, 0.0, 12.24], [-7.03, 0.81, 14.54], [-8.46, 1.65, 16.88], [-8.5, 0.06, 19.13], [-2.81, -1.63, 7.63], [-4.22, -0.82, 9.95], [-4.22, -2.44, 12.24], [-2.81, -1.62, 14.54], [-4.31, -0.84, 16.76], [-4.41, -2.28, 19.44], [-4.22, 0.8, 7.63], [-5.62, 1.62, 9.95], [-5.63, 0.0, 12.24], [-4.22, 0.81, 14.54], [-5.61, 1.65, 16.88], [-5.67, 0.25, 19.27], [-5.63, 3.24, 7.63], [-7.03, 4.06, 9.95], [-7.03, 2.44, 12.24], [-5.63, 3.25, 14.54], [-7.03, 4.09, 16.8], [-7.01, 2.55, 19.08], [-1.41, 0.8, 7.63], [-2.81, 1.62, 9.95], [-2.81, 0.0, 12.24], [-1.41, 0.81, 14.54], [-2.81, 1.69, 16.76], [-2.92, -0.01, 18.73], [-2.81, 3.24, 7.63], [-4.22, 4.06, 9.95], [-4.22, 2.44, 12.24], [-2.81, 3.25, 14.54], [-4.2, 4.07, 16.86], [-4.03, 2.57, 19.28], [-4.22, 5.67, 7.63], [-5.62, 6.49, 9.95], [-5.63, 4.87, 12.24], [-4.22, 5.68, 14.54], [-5.64, 6.54, 16.87], [-5.59, 4.94, 19.06], [-8.44, 3.24, 7.63], [-7.03, -5.69, 9.95], [-2.81, 9.74, 12.24], [-8.44, 3.25, 14.54], [-7.03, -5.68, 16.84], [-2.88, 9.62, 19.28], [-7.03, -4.07, 7.63], [-1.4, 4.06, 9.95], [-1.41, 2.44, 12.24], [-7.03, -4.06, 14.54], [-1.38, 4.06, 16.82], [-1.32, 2.28, 19.12], [-8.44, -1.63, 7.63], [-2.81, 6.49, 9.95], [-2.81, 4.87, 12.24], [-8.44, -1.62, 14.54], [-2.84, 6.5, 16.85], [-2.69, 4.89, 19.13], [-2.81, 8.11, 7.63], [-1.4, -0.82, 9.95], [-4.22, 7.31, 12.24], [-2.81, 8.12, 14.54], [-1.37, -0.83, 16.78], [-4.4, 7.31, 19.26], [-9.15, 1.81, 30.78], [-5.63, 5.46, 30.7], [-2.83, 6.28, 30.7], [-2.12, -1.44, 30.7], [-2.59, 0.18, 28.43], [-3.28, 7.91, 28.44], [-3.3, -2.66, 28.44], [-6.8, -6.33, 28.44], [-4.46, 6.68, 26.11], [-7.98, 3.02, 26.11], [-0.95, -0.22, 26.11], [-8.68, 0.18, 26.11], [-9.15, 1.84, 23.77], [-5.61, 5.47, 23.8], [-2.87, 6.29, 23.76], [-2.09, -1.44, 23.77], [-2.57, 0.21, 21.57], [-3.19, 7.93, 21.28], [-3.1, -2.7, 21.42], [-6.86, -6.08, 21.28], [-3.52, 3.43, 30.78], [-7.04, -0.22, 30.7], [-4.24, 0.59, 30.7], [-6.34, 2.62, 30.7], [-6.81, 4.24, 28.43], [-4.69, 2.23, 28.44], [-7.52, 1.4, 28.44], [-3.99, 5.04, 28.44], [-5.87, 0.99, 26.11], [-2.35, 4.65, 26.11], [-5.16, 3.84, 26.11], [-3.05, 1.81, 26.11], [-3.55, 3.43, 23.78], [-7.01, -0.19, 23.79], [-4.22, 0.57, 23.8], [-6.35, 2.59, 23.81], [-6.82, 4.21, 21.69], [-4.86, 2.05, 21.45], [-7.47, 1.3, 21.19], [-4.06, 5.08, 21.19], [-4.93, -2.25, 30.78], [-1.41, 1.4, 30.7], [-5.64, -5.09, 30.7], [-7.74, -3.07, 30.7], [-8.22, -1.44, 28.43], [-6.09, -3.46, 28.44], [-1.9, 3.03, 28.44], [-5.4, -0.64, 28.44], [-7.27, -4.69, 26.11], [-3.76, -1.04, 26.11], [-6.57, -1.85, 26.11], [-4.46, -3.88, 26.11], [-4.9, -2.28, 23.82], [-1.41, 1.44, 23.75], [-5.67, -5.07, 23.78], [-7.74, -3.11, 23.78], [-8.2, -1.46, 21.71], [-6.1, -3.43, 21.2], [-2.01, 3.12, 21.28], [-5.36, -0.73, 21.45]], "largest_force_eV_per_A": 0.02}, "run_times": ["structure search with the learned potential PET-MAD and D3 (138 atoms): 168 s on 16 vCPUs (AMD EPYC).", "r²SCAN+rVV10 relaxation of a slab in our DFT code, 3 runs (60 to 138 atoms): 25 to 562 s each on 16 vCPUs (AMD EPYC, Intel Xeon).", "r²SCAN+rVV10 single point of a slab in our DFT code, 3 runs (60 to 138 atoms): 19 to 423 s each on 16 vCPUs (AMD EPYC, Intel Xeon)."]}